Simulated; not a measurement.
{"formula": "Mg4MnO5", "space_group": "C2/m", "property": "orbital make-up of the electronic states", "method": {"name": "r²SCAN+U (U = 1.7 eV on Mn), with Löwdin's projections of the states", "program": "our DFT code", "known_error": "In our tests on eleven compounds of Cr to Ni, VASP's U, which acts on other orbitals than our DFT code's, gave the d states 1 to 9 points more of the valence edge, in one made the lowest empty state another band's, and moved the d states' centre up by up to 0.4 eV and the anion's p down by up to 0.6 in the five where those were compared, while another choice of orbitals often changes a share by 10 to 60% of itself."}, "notes": ["Our DFT code projects the states on free atoms' orbitals, made orthogonal by Löwdin's method, and our own script averages over energy, so counts and shares are approximate.", "A shell's centre is the mean energy of the middle 80% of its filled states, over all its element's atoms, and its marks are the means around their 10% and 90% points. Its count includes its share of the bonds, so a formally empty shell has one too.", "What a shell has below the lowest energy that is counted, as in the 2s bands of N, O and F, is left out, so its count can be short.", "Energies are from the valence-band top, and states are counted down to −12 eV. A shell may have gaps between its marks, so its centre is a mean and needn't be a level. Weight in a distant band can pull a mark far out, and the centre too.", "The U lowers the filled states of the shell that it acts on and raises the empty ones, so these figures depend on its size.", "The shares of the highest filled and the lowest empty state are means over any states that are degenerate with them. Those within 0.3 eV can differ, since a flatter band nearby can outweigh that state.", "The remaining notes are on the crystal's structure and ground state.", "In our tests on oxides of divalent Mn or Ni, the gap in r²SCAN with a U was mostly too narrow, by up to 1.8 eV.", "r²SCAN+U can choose the wrong magnetic order, or give one to a crystal that really has none."], "caution": "Some of these results are doubtful; see the notes after them.", "values": {"filled_shells": {"Mn 3d": {"electrons_per_atom": 5.2, "centre_eV": -2.63, "lower_mark_eV": -5.3, "upper_mark_eV": -0.2}, "O 2p": {"electrons_per_atom": 5.5, "centre_eV": -3.75, "lower_mark_eV": -5.7, "upper_mark_eV": -2.1}}, "shares_within_0.3_eV_of_the_valence_band_top_percent": {"Mn 3d": 51, "O 2p": 45, "the rest": 4}, "shares_within_0.3_eV_of_the_conduction_band_bottom_percent": {"O 2p": 4, "Mn 3d": 1, "the rest": 95}, "shares_of_the_highest_filled_state_percent": {"Mn 3d": 49, "O 2p": 48, "the rest": 3}, "shares_of_the_lowest_empty_state_percent": {"O 2p": 1, "Mn 3d": 1, "the rest": 98}}, "structure": {"cell": {"a": 10.002, "b": 3.003, "c": 7.392, "beta": 119.58}, "sites": [["Mg", "4i", 0.2003, 0, 0.7976], ["Mg", "4i", 0.401, 0, 0.5989], ["Mn", "2a", 0, 0, 0], ["O", "2c", 0, 0, 0.5], ["O", "4i", 0.2032, 0, 0.3067], ["O", "4i", 0.395, 0, 0.1066]], "relaxed_in": "r²SCAN+U (U = 1.7 eV on Mn)", "starting_structure": "a calculated one from the Alexandria database"}, "ground_state": {"method": "r²SCAN+U", "program": "our DFT code", "energy_above_hull_meV_per_atom": 16, "magnetic_order": "antiferromagnetic"}, "notes_on_the_results": {"notes": ["The rest of the states lies in shells that aren't named, such as most elements' outer s, or in no orbital, as between the atoms. At the conduction-band bottom it is so large that the named shells are a poor description. Most metals' empty p shells aren't projected on, so their neighbours' counts and shares take in part of that weight."]}, "run_times": {"this_property": ["Our DFT code, r²SCAN+U single point with density of states (20 atoms, 100 k-points, 1,080-point k-mesh for the density of states, spin-polarised): 1.9 min on 16 vCPUs (AMD EPYC)."]}}